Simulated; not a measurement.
{"formula": "Cu5Al2Te7", "space_group": "C2", "property": "electric field gradients and quadrupole couplings", "method": {"name": "r²SCAN+rVV10", "program": "dft", "known_error": "In our tests on 74 crystals, 83 quadrupole couplings of various elements lay typically 10% from the measured ones, and within 25% four times in five, though small ones can be far off."}, "notes": ["The gradients are for atoms at rest. Vzz is the tensor's principal value of largest size. A coupling is the size of eQVzz/h, for the isotope's tabulated quadrupole moment Q (Stone, IAEA, INDC(NDS)-0833, 2021). A site's number counts its element's sites in the structure's order.", "Spin–orbit coupling is left out, which can move the gradients at and beside Te. In our tests it moved some heavy elements' by next to nothing, and Bi's in Bi₂Se₃ by over half.", "At Al, Te1, Te2, Te3 and Te4, a coarser mesh of k-points may change the gradient by up to a quarter, or by 0.04 × 10²¹ V/m² where it is small."], "caution": "Some of these results are doubtful; see the notes after them.", "structure": {"cell": {"a": 13.296, "b": 5.925, "c": 9.326, "beta": 98.31}, "sites": [["Cu", "2a", 0, 0, 0], ["Cu", "4c", 0.1443, 0.0042, 0.4272], ["Cu", "4c", 0.2149, 0.5009, 0.1429], ["Al", "4c", 0.0723, 0.4946, 0.718], ["Te", "2b", 0, 0.7636, 0.5], ["Te", "4c", 0.0762, 0.2455, 0.2109], ["Te", "4c", 0.1446, 0.7584, 0.9348], ["Te", "4c", 0.2181, 0.2453, 0.6408]], "relaxed_in": "r²SCAN+rVV10", "starting_structure": "a guess, made by putting other elements into another crystal's structure, and relaxing or resizing it with learned potentials"}, "values": {"sites": {"Cu1": {"Vzz_1e21_V_per_m2": 0.25, "asymmetry": 0.83, "Vzz_axis": "at 51° to its shortest bond (to Te)", "isotope": "63Cu", "quadrupole_coupling_size_MHz": 1.32, "highest_NQR_line_MHz": 0.731}, "Cu2": {"Vzz_1e21_V_per_m2": -1.04, "asymmetry": 0.97, "Vzz_axis": "at 88° to its shortest bond (to Te)", "isotope": "63Cu", "quadrupole_coupling_size_MHz": 5.51, "highest_NQR_line_MHz": 3.15}, "Cu3": {"Vzz_1e21_V_per_m2": -0.26, "asymmetry": 0.21, "Vzz_axis": "at 51° to its shortest bond (to Te)", "isotope": "63Cu", "quadrupole_coupling_size_MHz": 1.38, "highest_NQR_line_MHz": 0.694}, "Al": {"Vzz_1e21_V_per_m2": 0.61, "asymmetry": 0.27, "isotope": "27Al", "quadrupole_coupling_size_MHz": 2.15, "highest_NQR_line_MHz": 0.637}, "Te1": {"Vzz_1e21_V_per_m2": -13.6, "asymmetry": 0.75}, "Te2": {"Vzz_1e21_V_per_m2": 10.6, "asymmetry": 0.31}, "Te3": {"Vzz_1e21_V_per_m2": 9.86, "asymmetry": 0.06}, "Te4": {"Vzz_1e21_V_per_m2": 11.1, "asymmetry": 0.6}}}, "ground_state": {"method": "r²SCAN+rVV10", "program": "dft", "energy_above_hull_meV_per_atom": 10, "magnetic_order": "none"}, "notes_on_the_results": {"notes": ["At Cu1, a coarser mesh of k-points changes the gradient by 21%.", "At Cu3, a coarser mesh of k-points changes the gradient by 20%.", "By Löwdin's projections, Cu1's d orbitals hold 9.75 electrons, and dxy + dx²−y² − (dxz + dyz)/2 − dz² is +0.01, with z along the axis of Vzz; Cu2's d orbitals hold 9.76 electrons, and dxy + dx²−y² − (dxz + dyz)/2 − dz² is −0.03, with z along the axis of Vzz; Cu3's d orbitals hold 9.75 electrons, and dxy + dx²−y² − (dxz + dyz)/2 − dz² is 0.00, with z along the axis of Vzz. These counts move charge from anions to cations, so they compare only between sites with like neighbours, and to about 0.03 electron. A positive imbalance makes Vzz more positive, but uneven p orbitals, which aren't counted, often outweigh it.", "Where the asymmetry is near 1, Vzz's sign and axis say little."]}, "run_times": {"this_property": ["r²SCAN+rVV10 single point with electric field gradients, 2 runs (14 atoms): 47 s (288 k-points) and 75 s (576 k-points) on 16 vCPUs.", "r²SCAN+rVV10 single point (14 atoms, 288 k-points): 63 s on 16 vCPUs (AMD EPYC).", "Together these used 49 vCPU-minutes."]}}